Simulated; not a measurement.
{"series": "H2O* + Cl* → HCl* + OH*, on the clean faces of conductors", "what_changes": "the face", "about": "These values are gathered from the members' own records, and the series may have further members that aren't given here. A pair of members is compared in the methods that have both. The methods disagree on it if two put it in opposite orders, each by more than any stated margin, and it's otherwise too close to tell if one is within that margin. Signs are counted likewise. A percentage is null where the mean size is within the margin. Agreement between methods doesn't show that they're right.", "quantities": [{"quantity": "the reaction's energy, in eV", "methods_and_checks": ["Plane-wave PAW DFT. rev-vdW-DF2 made the structures and vibrations, from starts that learned potentials proposed, and r²SCAN+rVV10, optB88-vdW and RPBE are single points on those structures. optB88-vdW is close kin to rev-vdW-DF2, so their agreement shows little, and RPBE has no dispersion, so it binds large fragments too weakly. A star marks what is adsorbed. Each fragment is alone in its cell on a clean face, where a film that grows is crowded and rough. Energies are electronic, with no zero-point energy unless they say so. Against 9 binding energies of H, O and small molecules on Ru, Rh and Ir, derived from measurements, the mean absolute error was 0.33 eV (29% of the mean size) in rev-vdW-DF2, 0.49 (43%) in r²SCAN+rVV10, 0.33 (29%) in optB88-vdW and 0.29 (25%) in RPBE. In rev-vdW-DF2, all of them were too strong. RPBE's error is mostly that of NH₃ and two alkanes, which it binds too weakly or not at all. In rev-vdW-DF2, 7 differences between them of over 0.2 eV (0.61 on average) were 25% off, and 100% had the right sign. So rev-vdW-DF2 missed our pass mark (0.2 eV and 25%, with differences under 50% off and 85% right in sign). Trends between faces are barely tested. No measured case had a halogen, a precursor or a large ligand, or was on Mo or a compound."], "members": [{"member": "Al₃Sc(111)", "rev-vdW-DF2": 0.63, "r²SCAN+rVV10": 0.63, "optB88-vdW": 0.6, "RPBE": 0.7}, {"member": "Al₃Ta(110)", "rev-vdW-DF2": 0.43, "r²SCAN+rVV10": 0.48, "optB88-vdW": 0.4, "RPBE": 0.42}, {"member": "Al₃Ti(110)", "rev-vdW-DF2": 0.4, "r²SCAN+rVV10": 0.46, "optB88-vdW": 0.37, "RPBE": 0.39}, {"member": "C49-TiSi₂(021)", "rev-vdW-DF2": 0.31, "r²SCAN+rVV10": 0.33, "optB88-vdW": 0.26, "RPBE": 0.13}, {"member": "C54-TiSi₂(111)", "rev-vdW-DF2": 0.27, "r²SCAN+rVV10": 0.32, "optB88-vdW": 0.25, "RPBE": 0.21}, {"member": "Co(0001)", "rev-vdW-DF2": 1.15, "r²SCAN+rVV10": 1.14, "optB88-vdW": 1.11, "RPBE": 1.17}, {"member": "CoAl(110)", "rev-vdW-DF2": 0.87, "r²SCAN+rVV10": 0.86, "optB88-vdW": 0.81, "RPBE": 0.84}, {"member": "CoSi(100)", "note": "OH* has a moment, but r²SCAN+rVV10 would make the whole slab a magnet. So that method ran without spin, and its energy includes rev-vdW-DF2's change with spin, of -0.00 eV.", "rev-vdW-DF2": 0.53, "r²SCAN+rVV10": 0.57, "optB88-vdW": 0.51, "RPBE": 0.54}, {"member": "CoSi₂(110)", "rev-vdW-DF2": 0.31, "r²SCAN+rVV10": 0.41, "optB88-vdW": 0.29, "RPBE": 0.37}, {"member": "CoSi₂(111)", "rev-vdW-DF2": 0.36, "r²SCAN+rVV10": 0.51, "optB88-vdW": 0.27, "RPBE": 0.18}, {"member": "CsCl-type RuSi(110)", "rev-vdW-DF2": 0.55, "r²SCAN+rVV10": 0.62, "optB88-vdW": 0.38, "RPBE": 0.42}, {"member": "Cu(111)", "rev-vdW-DF2": 1.13, "r²SCAN+rVV10": 1.23, "optB88-vdW": 1.1, "RPBE": 1.07}, {"member": "D0₂₃-ZrAl₃(110)", "rev-vdW-DF2": 0.48, "r²SCAN+rVV10": 0.53, "optB88-vdW": 0.44, "RPBE": 0.46}, {"member": "Ir(111)", "rev-vdW-DF2": 1.4, "r²SCAN+rVV10": 1.53, "optB88-vdW": 1.34}, {"member": "IrAl(110)", "rev-vdW-DF2": 0.77, "r²SCAN+rVV10": 0.84, "optB88-vdW": 0.72, "RPBE": 0.74}, {"member": "IrSi(011)", "rev-vdW-DF2": 0.51, "r²SCAN+rVV10": 0.63, "optB88-vdW": 0.42, "RPBE": 0.45}, {"member": "MnP-type RhSi(011)", "rev-vdW-DF2": 0.45, "r²SCAN+rVV10": 0.51, "optB88-vdW": 0.4, "RPBE": 0.42}, {"member": "Mo(110)", "rev-vdW-DF2": 1.05, "r²SCAN+rVV10": 1.1, "optB88-vdW": 1.01, "RPBE": 1.1}, {"member": "Mo(321)", "rev-vdW-DF2": 1.06, "r²SCAN+rVV10": 1.09, "optB88-vdW": 1.05, "RPBE": 1.12}, {"member": "Mo₃Si(110)", "rev-vdW-DF2": 0.59, "r²SCAN+rVV10": 0.63, "optB88-vdW": 0.56, "RPBE": 0.47}, {"member": "Mo₅Si₃(110)", "rev-vdW-DF2": 0.83, "r²SCAN+rVV10": 0.91, "optB88-vdW": 0.79, "RPBE": 0.63}, {"member": "NbSi₂(10-12)", "rev-vdW-DF2": 0.43, "r²SCAN+rVV10": 0.49, "optB88-vdW": 0.37, "RPBE": 0.32}, {"member": "Ni(111)", "rev-vdW-DF2": 1.22, "r²SCAN+rVV10": 1.23, "optB88-vdW": 1.18, "RPBE": 1.24}, {"member": "NiAl(110)", "rev-vdW-DF2": 0.63, "r²SCAN+rVV10": 0.79, "optB88-vdW": 0.56, "RPBE": 0.52}, {"member": "NiSi(010)", "rev-vdW-DF2": 0.51, "r²SCAN+rVV10": 0.6, "optB88-vdW": 0.45, "RPBE": 0.42}, {"member": "NiSi(111)", "rev-vdW-DF2": 0.49, "r²SCAN+rVV10": 0.63, "optB88-vdW": 0.42, "RPBE": 0.41}, {"member": "NiSi₂(111)", "rev-vdW-DF2": 0.23, "r²SCAN+rVV10": 0.27, "optB88-vdW": 0.18, "RPBE": 0.11}, {"member": "Ni₂Al₃(10-11)", "rev-vdW-DF2": 0.69, "r²SCAN+rVV10": 0.79, "optB88-vdW": 0.67, "RPBE": 0.67}, {"member": "PtSi(011)", "rev-vdW-DF2": 0.36, "r²SCAN+rVV10": 0.48, "optB88-vdW": 0.28, "RPBE": 0.29}, {"member": "Rh(111)", "rev-vdW-DF2": 1.49, "r²SCAN+rVV10": 1.56, "optB88-vdW": 1.44, "RPBE": 1.52}, {"member": "RhAl(110)", "rev-vdW-DF2": 0.87, "r²SCAN+rVV10": 1.0, "optB88-vdW": 0.81, "RPBE": 0.8}, {"member": "Ru(0001)", "r²SCAN+rVV10": 1.56, "optB88-vdW": 1.43, "RPBE": 1.5}, {"member": "RuAl(100)", "rev-vdW-DF2": 0.86, "r²SCAN+rVV10": 0.98, "optB88-vdW": 0.85, "RPBE": 0.89}, {"member": "RuAl(110)", "rev-vdW-DF2": 0.74, "r²SCAN+rVV10": 0.84, "optB88-vdW": 0.68, "RPBE": 0.84}, {"member": "TaSi₂(10-12)", "rev-vdW-DF2": 0.42, "r²SCAN+rVV10": 0.48, "optB88-vdW": 0.36, "RPBE": 0.31}, {"member": "Ti₅Si₃(0001)", "note": "H2O* has no spin in r²SCAN+rVV10, which would make the slab a stronger magnet. Its energy includes rev-vdW-DF2's change with spin less the clean slab's, of -0.01 eV. H2O* had the program's warning on its electronic state: unconfirmed state. Cl* has no spin in r²SCAN+rVV10, which would make the slab a stronger magnet. Its energy includes rev-vdW-DF2's change with spin less the clean slab's, of -0.03 eV. Cl* had the program's warning on its electronic state: unconfirmed state. HCl* has no spin in r²SCAN+rVV10, which would make the slab a stronger magnet. Its energy includes rev-vdW-DF2's change with spin less the clean slab's, of -0.01 eV. HCl* had the program's warning on its electronic state: unconfirmed state. OH* has no spin in r²SCAN+rVV10, which would make the slab a stronger magnet. Its energy includes rev-vdW-DF2's change with spin less the clean slab's, of -0.04 eV. OH* had the program's warning on its electronic state: unconfirmed state.", "rev-vdW-DF2": 0.88, "r²SCAN+rVV10": 0.96, "optB88-vdW": 0.85, "RPBE": 0.92}, {"member": "W(110)", "rev-vdW-DF2": 1.05, "r²SCAN+rVV10": 1.11, "optB88-vdW": 1.01, "RPBE": 1.1}, {"member": "hexagonal MoSi₂(10-11)", "rev-vdW-DF2": 0.33, "r²SCAN+rVV10": 0.39, "optB88-vdW": 0.24, "RPBE": 0.18}, {"member": "tetragonal MoSi₂(110)", "rev-vdW-DF2": 0.8, "r²SCAN+rVV10": 0.82, "optB88-vdW": 0.82, "RPBE": 0.91}, {"member": "tetragonal MoSi₂(112)", "rev-vdW-DF2": 0.33, "r²SCAN+rVV10": 0.4, "optB88-vdW": 0.28, "RPBE": 0.31}, {"member": "tetragonal WSi₂(112)", "rev-vdW-DF2": 0.32, "r²SCAN+rVV10": 0.42, "optB88-vdW": 0.27, "RPBE": 0.3}, {"member": "β-Mo₂N(001)", "r²SCAN+rVV10": 1.43, "optB88-vdW": 1.31, "RPBE": 1.32}, {"member": "γ-TiAl(110)", "rev-vdW-DF2": 0.36, "r²SCAN+rVV10": 0.43, "optB88-vdW": 0.33, "RPBE": 0.41}, {"member": "δ-Ni₂Si(100)", "rev-vdW-DF2": 0.8, "r²SCAN+rVV10": 0.83, "optB88-vdW": 0.78, "RPBE": 0.83}, {"member": "η₂-CuAl(001)", "rev-vdW-DF2": 0.77, "r²SCAN+rVV10": 0.95, "optB88-vdW": 0.74, "RPBE": 0.88}, {"member": "θ-CuAl₂(001)", "rev-vdW-DF2": 0.49, "r²SCAN+rVV10": 0.37, "optB88-vdW": 0.5, "RPBE": 0.5}, {"member": "θ-CuAl₂(101)", "rev-vdW-DF2": 0.65, "r²SCAN+rVV10": 0.77, "optB88-vdW": 0.6, "RPBE": 0.62}]}, {"quantity": "the barrier, as the rise from the reactants to the highest of them, the top and the products, in eV", "methods_and_checks": ["Plane-wave PAW DFT. rev-vdW-DF2 made the structures and vibrations, from starts that learned potentials proposed, and r²SCAN+rVV10, optB88-vdW and RPBE are single points on those structures. optB88-vdW is close kin to rev-vdW-DF2, so their agreement shows little, and RPBE has no dispersion, so it binds large fragments too weakly. A star marks what is adsorbed. Each fragment is alone in its cell on a clean face, where a film that grows is crowded and rough. Energies are electronic, with no zero-point energy unless they say so. Against 15 barriers of small molecules on Ru, Rh, Ir and NiAl, derived from measurements (three are those of functionals that match molecular beams, one of them RPBE), the mean absolute error was 0.41 eV (46% of the mean size) in rev-vdW-DF2, 0.50 (55%) in r²SCAN+rVV10, 0.35 (39%) in optB88-vdW and 0.16 (18%) in RPBE. On average rev-vdW-DF2 put the 7 from the gas 0.56 eV (77%) too low, the 5 splittings on the surface 0.29 eV (31%) too low and the 3 recombinations 0.28 eV (22%) too high. In rev-vdW-DF2, 29 differences between them of over 0.2 eV (0.87 on average) were 58% off, and 86% had the right sign. So rev-vdW-DF2 missed our pass mark (0.2 eV and 25%, with differences under 50% off and 85% right in sign). RPBE met it. Trends between faces are barely tested. No measured case had a halogen, a precursor or a large ligand, or was on Mo or a silicide."], "members": [{"member": "Al₃Sc(111)", "rev-vdW-DF2": 0.85, "r²SCAN+rVV10": 0.91, "optB88-vdW": 0.84, "RPBE": 0.89}, {"member": "Al₃Ta(110)", "note": "The minimum just before the top, with the reactants side by side, lies 0.26 eV below them apart, so the barrier from there is that much higher.", "rev-vdW-DF2": 0.46, "r²SCAN+rVV10": 0.56, "optB88-vdW": 0.45, "RPBE": 0.57}, {"member": "Al₃Ti(110)", "note": "The minimum just before the top, with the reactants side by side, lies 0.19 eV below them apart, so the barrier from there is that much higher.", "rev-vdW-DF2": 0.52, "r²SCAN+rVV10": 0.65, "optB88-vdW": 0.51, "RPBE": 0.63}, {"member": "C49-TiSi₂(021)", "rev-vdW-DF2": 0.7, "r²SCAN+rVV10": 0.77, "optB88-vdW": 0.72, "RPBE": 0.84}, {"member": "C54-TiSi₂(111)", "rev-vdW-DF2": 0.34, "r²SCAN+rVV10": 0.42, "optB88-vdW": 0.3, "RPBE": 0.28}, {"member": "C54-TiSi₂(131)", "note": "No minimum was found for HCl on this face, so the barrier leaves out the products. With HCl as a gas they lie 1.62 eV above the reactants in rev-vdW-DF2, and 0.31 eV above this top, so freeing it takes at least that much more.", "rev-vdW-DF2": 1.31, "r²SCAN+rVV10": 1.42, "optB88-vdW": 1.31, "RPBE": 1.31}, {"member": "Co(0001)", "rev-vdW-DF2": 1.22, "r²SCAN+rVV10": 1.2, "optB88-vdW": 1.17, "RPBE": 1.19}, {"member": "CoAl(110)", "r²SCAN+rVV10": 0.98, "optB88-vdW": 0.97, "RPBE": 1.14}, {"member": "CoSi(100)", "note": "On the lowest proposed path DFT couldn't converge this step's saddle, so the barrier is only an estimate, which may be too high or too low. OH* has a moment, but r²SCAN+rVV10 would make the whole slab a magnet. So that method ran without spin, and its energy includes rev-vdW-DF2's change with spin, of -0.00 eV.", "rev-vdW-DF2": 0.53, "r²SCAN+rVV10": 0.57, "optB88-vdW": 0.51, "RPBE": 0.6}, {"member": "CoSi₂(110)", "rev-vdW-DF2": 0.33, "r²SCAN+rVV10": 0.46, "optB88-vdW": 0.32, "RPBE": 0.42}, {"member": "CoSi₂(111)", "note": "In DFT a rough band between a minimum of the reactants and one of the products showed no saddle above both, so the top is the highest minimum on it. The minimum just before the top, with the reactants side by side, lies 0.23 eV below them apart, so the barrier from there is that much higher.", "rev-vdW-DF2": 0.36, "r²SCAN+rVV10": 0.51, "optB88-vdW": 0.27, "RPBE": 0.18}, {"member": "CsCl-type RuSi(110)", "rev-vdW-DF2": 0.59, "r²SCAN+rVV10": 0.7, "optB88-vdW": 0.39, "RPBE": 0.42}, {"member": "Cu(111)", "rev-vdW-DF2": 1.14, "r²SCAN+rVV10": 1.23, "optB88-vdW": 1.1, "RPBE": 1.11}, {"member": "D0₂₃-ZrAl₃(110)", "rev-vdW-DF2": 0.74, "r²SCAN+rVV10": 0.87, "optB88-vdW": 0.72, "RPBE": 0.84}, {"member": "HfSi(210)", "note": "In DFT a rough band between a minimum of the reactants and one of the products showed no saddle above both, so the top is the highest minimum on it. No minimum was found for HCl on this face, so the barrier leaves out the products. With HCl as a gas they lie 1.46 eV above the reactants in rev-vdW-DF2, and 0.30 eV above this top, so freeing it takes at least that much more.", "rev-vdW-DF2": 1.16, "r²SCAN+rVV10": 1.29, "optB88-vdW": 1.14, "RPBE": 1.11}, {"member": "Ir(111)", "r²SCAN+rVV10": 1.64, "optB88-vdW": 1.4, "RPBE": 1.37}, {"member": "IrAl(110)", "note": "On the lowest proposed path DFT found no saddle, and its products relaxed straight back to the reactants. The path may rise further, so the barrier is a lower bound for it.", "rev-vdW-DF2": 0.87, "r²SCAN+rVV10": 0.88, "optB88-vdW": 0.85, "RPBE": 0.96}, {"member": "IrSi(011)", "note": "On the lowest proposed path DFT couldn't converge this step's saddle, so the barrier is only an estimate, which may be too high or too low.", "rev-vdW-DF2": 0.51, "r²SCAN+rVV10": 0.64, "optB88-vdW": 0.42, "RPBE": 0.54}, {"member": "MnP-type RhSi(011)", "note": "The minimum just before the top, with the reactants side by side, lies 0.16 eV below them apart, so the barrier from there is that much higher.", "rev-vdW-DF2": 0.45, "r²SCAN+rVV10": 0.51, "optB88-vdW": 0.42, "RPBE": 0.57}, {"member": "Mo(110)", "note": "The saddle's mode hardly changes the reacting O–H or H–Cl distance, so it's mainly another motion, such as a turn, a slide or an approach to the slab.", "r²SCAN+rVV10": 1.43, "optB88-vdW": 1.29, "RPBE": 1.35}, {"member": "Mo(111)", "note": "On the lowest proposed path DFT couldn't converge this step's saddle, so the barrier is only an estimate, which may be too high or too low. No minimum was found for HCl on this face, so the barrier leaves out the products. With HCl as a gas they lie 1.63 eV above the reactants in rev-vdW-DF2, and 0.17 eV above this top, so freeing it takes at least that much more. The minimum just before the top, with the reactants side by side, lies 0.13 eV below them apart, so the barrier from there is that much higher.", "rev-vdW-DF2": 1.46, "r²SCAN+rVV10": 1.64, "optB88-vdW": 1.41, "RPBE": 1.3}, {"member": "Mo(321)", "rev-vdW-DF2": 1.06, "r²SCAN+rVV10": 1.1, "optB88-vdW": 1.05, "RPBE": 1.12}, {"member": "Mo₃Si(110)", "rev-vdW-DF2": 0.64, "r²SCAN+rVV10": 0.66, "optB88-vdW": 0.62, "RPBE": 0.61}, {"member": "Mo₅Si₃(110)", "rev-vdW-DF2": 0.83, "r²SCAN+rVV10": 0.91, "optB88-vdW": 0.79, "RPBE": 0.79}, {"member": "NbSi₂(10-12)", "rev-vdW-DF2": 0.59, "r²SCAN+rVV10": 0.65, "optB88-vdW": 0.59, "RPBE": 0.77}, {"member": "Ni(111)", "rev-vdW-DF2": 1.31, "r²SCAN+rVV10": 1.28, "optB88-vdW": 1.25, "RPBE": 1.25}, {"member": "NiAl(100)", "note": "On the lowest proposed path DFT found no saddle, and its products relaxed straight back to the reactants. The path may rise further, so the barrier is a lower bound for it. No minimum was found for HCl on this face, so the barrier leaves out the products. With HCl as a gas they lie 1.01 eV above the reactants in rev-vdW-DF2, and 0.21 eV above this top, so freeing it takes at least that much more. The minimum just before the top, with the reactants side by side, lies 0.34 eV below them apart, so the barrier from there is that much higher.", "rev-vdW-DF2": 0.8, "r²SCAN+rVV10": 0.92, "optB88-vdW": 0.75, "RPBE": 0.71}, {"member": "NiAl(110)", "note": "The minimum just before the top, with the reactants side by side, lies 0.24 eV below them apart, so the barrier from there is that much higher.", "rev-vdW-DF2": 0.8, "r²SCAN+rVV10": 0.94, "optB88-vdW": 0.72, "RPBE": 0.64}, {"member": "NiSi(010)", "rev-vdW-DF2": 0.51, "r²SCAN+rVV10": 0.6, "optB88-vdW": 0.45, "RPBE": 0.42}, {"member": "NiSi(111)", "rev-vdW-DF2": 0.49, "r²SCAN+rVV10": 0.63, "optB88-vdW": 0.42, "RPBE": 0.48}, {"member": "NiSi₂(111)", "note": "The minimum just before the top, with the reactants side by side, lies 0.20 eV below them apart, so the barrier from there is that much higher.", "rev-vdW-DF2": 0.23, "r²SCAN+rVV10": 0.27, "optB88-vdW": 0.18, "RPBE": 0.22}, {"member": "Ni₂Al₃(10-11)", "note": "The minimum just before the top, with the reactants side by side, lies 0.28 eV below them apart, so the barrier from there is that much higher.", "rev-vdW-DF2": 0.78, "r²SCAN+rVV10": 0.87, "optB88-vdW": 0.73, "RPBE": 0.67}, {"member": "PtSi(011)", "note": "The minimum just before the top, with the reactants side by side, lies 0.14 eV below them apart, so the barrier from there is that much higher.", "rev-vdW-DF2": 0.36, "r²SCAN+rVV10": 0.48, "optB88-vdW": 0.28, "RPBE": 0.29}, {"member": "Rh(100)", "note": "On the lowest proposed path DFT couldn't converge this step's saddle, so the barrier is only an estimate, which may be too high or too low.", "r²SCAN+rVV10": 1.85, "optB88-vdW": 1.68, "RPBE": 1.64}, {"member": "Rh(111)", "note": "On the lowest proposed path DFT couldn't converge this step's saddle, so the barrier is only an estimate, which may be too high or too low.", "rev-vdW-DF2": 1.49, "r²SCAN+rVV10": 1.59, "optB88-vdW": 1.44, "RPBE": 1.52}, {"member": "Rh(211)", "note": "No minimum was found for HCl on this face, so the barrier leaves out the products. With HCl as a gas they lie 1.67 eV above the reactants in rev-vdW-DF2, and 0.45 eV above this top, so freeing it takes at least that much more.", "rev-vdW-DF2": 1.23, "r²SCAN+rVV10": 1.29, "optB88-vdW": 1.21, "RPBE": 1.22}, {"member": "RhAl(110)", "rev-vdW-DF2": 1.06, "r²SCAN+rVV10": 1.13, "optB88-vdW": 0.98, "RPBE": 0.93}, {"member": "Ru(0001)", "note": "On the lowest proposed path DFT couldn't converge this step's saddle, so the barrier is only an estimate, which may be too high or too low. ", "r²SCAN+rVV10": 1.56, "optB88-vdW": 1.43, "RPBE": 1.52}, {"member": "RuAl(100)", "note": "The minimum just before the top, with the reactants side by side, lies 0.50 eV below them apart, so the barrier from there is that much higher.", "rev-vdW-DF2": 0.94, "r²SCAN+rVV10": 1.04, "optB88-vdW": 0.92, "RPBE": 0.97}, {"member": "RuAl(110)", "rev-vdW-DF2": 0.94, "r²SCAN+rVV10": 0.97, "optB88-vdW": 0.88, "RPBE": 1.06}, {"member": "TaSi₂(10-12)", "rev-vdW-DF2": 0.55, "r²SCAN+rVV10": 0.68, "optB88-vdW": 0.5, "RPBE": 0.44}, {"member": "Ti₅Si₃(0001)", "note": "H2O* has no spin in r²SCAN+rVV10, which would make the slab a stronger magnet. Its energy includes rev-vdW-DF2's change with spin less the clean slab's, of -0.01 eV. H2O* had the program's warning on its electronic state: unconfirmed state. Cl* has no spin in r²SCAN+rVV10, which would make the slab a stronger magnet. Its energy includes rev-vdW-DF2's change with spin less the clean slab's, of -0.03 eV. Cl* had the program's warning on its electronic state: unconfirmed state. HCl* has no spin in r²SCAN+rVV10, which would make the slab a stronger magnet. Its energy includes rev-vdW-DF2's change with spin less the clean slab's, of -0.01 eV. HCl* had the program's warning on its electronic state: unconfirmed state. OH* has no spin in r²SCAN+rVV10, which would make the slab a stronger magnet. Its energy includes rev-vdW-DF2's change with spin less the clean slab's, of -0.04 eV. OH* had the program's warning on its electronic state: unconfirmed state. The top has no spin in r²SCAN+rVV10, which would make the slab a stronger magnet. Its energy includes rev-vdW-DF2's change with spin less the clean slab's, of -0.03 eV. The top had the program's warning on its electronic state: changed order, unconfirmed state.", "rev-vdW-DF2": 1.29, "r²SCAN+rVV10": 1.38, "optB88-vdW": 1.25, "RPBE": 1.35}, {"member": "W(110)", "r²SCAN+rVV10": 1.66, "optB88-vdW": 1.4, "RPBE": 1.35}, {"member": "hexagonal MoSi₂(10-11)", "rev-vdW-DF2": 0.48, "r²SCAN+rVV10": 0.53, "optB88-vdW": 0.44, "RPBE": 0.51}, {"member": "tetragonal MoSi₂(110)", "rev-vdW-DF2": 0.91, "r²SCAN+rVV10": 0.93, "optB88-vdW": 0.92, "RPBE": 1.03}, {"member": "tetragonal MoSi₂(112)", "note": "The minimum just before the top, with the reactants side by side, lies 0.13 eV below them apart, so the barrier from there is that much higher.", "rev-vdW-DF2": 0.33, "r²SCAN+rVV10": 0.4, "optB88-vdW": 0.28, "RPBE": 0.4}, {"member": "tetragonal WSi₂(112)", "note": "The minimum just before the top, with the reactants side by side, lies 0.12 eV below them apart, so the barrier from there is that much higher.", "rev-vdW-DF2": 0.32, "r²SCAN+rVV10": 0.42, "optB88-vdW": 0.27, "RPBE": 0.4}, {"member": "β-Mo₂N(001)", "note": "The minimum just before the top, with the reactants side by side, lies 0.14 eV below them apart, so the barrier from there is that much higher.", "r²SCAN+rVV10": 1.43, "optB88-vdW": 1.31, "RPBE": 1.32}, {"member": "γ-TiAl(110)", "note": "The minimum just before the top, with the reactants side by side, lies 0.32 eV below them apart, so the barrier from there is that much higher.", "rev-vdW-DF2": 0.5, "r²SCAN+rVV10": 0.63, "optB88-vdW": 0.49, "RPBE": 0.6}, {"member": "δ-Ni₂Si(100)", "note": "The minimum just before the top, with the reactants side by side, lies 0.19 eV below them apart, so the barrier from there is that much higher.", "rev-vdW-DF2": 0.8, "r²SCAN+rVV10": 0.83, "optB88-vdW": 0.78, "RPBE": 0.83}, {"member": "η₂-CuAl(001)", "note": "The minimum just before the top, with the reactants side by side, lies 0.23 eV below them apart, so the barrier from there is that much higher.", "rev-vdW-DF2": 1.01, "r²SCAN+rVV10": 1.13, "optB88-vdW": 0.97, "RPBE": 0.94}, {"member": "θ-CuAl₂(001)", "note": "The minimum just before the top, with the reactants side by side, lies 0.29 eV below them apart, so the barrier from there is that much higher.", "rev-vdW-DF2": 0.56, "r²SCAN+rVV10": 0.45, "optB88-vdW": 0.6, "RPBE": 0.77}, {"member": "θ-CuAl₂(101)", "rev-vdW-DF2": 0.65, "r²SCAN+rVV10": 0.77, "optB88-vdW": 0.6, "RPBE": 0.62}]}]}